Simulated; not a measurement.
{"formula": "Ti6GaC4", "space_group": "Cmcm", "property": "relaxed structure and formation energy", "method": {"name": "r²SCAN", "program": "dft", "known_error": "On alloys and other crystals with few anions or none in our tests, it missed measured formation enthalpies by 0.05 eV per atom and volumes by 1.5% on average. Its competing phases and elements may have used any of our builds. Put on one zero, their energies agreed within 0.13 meV per atom in nine of ten, but about one magnetic run in fifty ended in another state."}, "notes": ["A learned potential took the relaxation's first steps, and DFT finished it. No distortion of lower symmetry was looked for, except any that an order of spins or orbitals brings, so the crystal may be unstable against one.", "The hull is built from a list of measured and predicted phases of these elements, in the same method. Most of those were relaxed by a learned potential and then loosely by DFT, which in a few left the potential's cell as it was.", "In our tests the cohesive energies of 22 transition metals missed by 0.4 eV per atom on average, and a compound carries its elements' errors in proportion.", "The states at the Fermi level are averaged over about 0.1 eV.", "A label such as Ti1 counts that element's sites, in the structure's order.", "The formation energy is relative to ω-Ti (lower in r²SCAN than its usual form), α-Ga and graphite.", "Our list of phases has no other structure of this formula, so none was compared."], "values": {"formation_energy_eV_per_atom": -0.901, "energy_above_hull_meV_per_atom": 16, "cohesive_energy_eV_per_atom": 6.48, "band_gap_eV": 0.0, "states_at_fermi_level_per_eV_per_atom": 0.41, "unenhanced_sommerfeld_coefficient_mJ_per_K2_per_mol_of_atoms": 0.96, "density_g_per_cm3": 5.11, "volume_Å3_per_atom": 11.95, "magnetic_order": "none", "dimensions_of_bonding": 3, "is_polar": false, "nearest_neighbours_Å": {"Ti–C": 2.06, "Ti–Ga": 2.58}, "neighbours": {"Ti1": "6 C (2 at 2.20 and 4 at 2.22 Å) and 12 Ti at 2.89 to 3.12 Å [TiC₆ octahedron]", "Ti2": "2 C at 2.15 Å (152° apart), 3 Ga (2 at 2.58 and 1 at 3.12 Å) and 10 Ti (4 at 2.92, 2 at 3.12 and 4 at 3.33 Å)", "Ti3": "5 C (1 at 2.12, 2 at 2.18 and 2 at 2.21 Å), 12 Ti at 2.93 to 3.33 Å and 1 Ga at 3.05 Å", "Ti4": "3 C (1 at 2.06 and 2 at 2.08 Å), 2 Ga at 2.62 Å and 10 Ti at 2.89 to 3.33 Å", "Ga": "9 Ti (6 at 2.58 to 2.62 and 3 at 3.05 to 3.12 Å) and 2 Ga at 3.12 Å", "C1 and C2": "6 Ti at 2.06 to 2.22 Å"}, "lowest_mixture_of_other_formulas": [{"formula": "Ti6C5", "space_group": "C2/m", "share_of_atoms": 0.5, "formation_energy_eV_per_atom": -0.984, "structure_is_from": "Alexandria"}, {"formula": "Ti3GaC2", "space_group": "P6_3/mmc", "share_of_atoms": 0.273, "formation_energy_eV_per_atom": -0.925, "structure_is_by_analogy": true}, {"formula": "Ti3GaC", "space_group": "Cmcm", "share_of_atoms": 0.227, "formation_energy_eV_per_atom": -0.757, "structure_is_from": "OQMD"}], "energy_above_that_mixture_meV_per_atom": 16}, "structure": {"cell": {"a": 3.119, "b": 10.347, "c": 16.3}, "sites": [["Ti", "4a", 0, 0, 0], ["Ti", "4c", 0, 0.1413, 0.25], ["Ti", "8f", 0, 0.274, 0.5774], ["Ti", "8f", 0, 0.465, 0.1479], ["Ga", "4c", 0, 0.8398, 0.25], ["C", "8f", 0, 0.091, 0.1217], ["C", "8f", 0, 0.3613, 0.0402]], "relaxed_in": "r²SCAN", "before_relaxation": {"source": "a calculated one from the Alexandria database", "space_group": "Cmcm", "cell": {"a": 3.127, "b": 10.376, "c": 16.374}, "sites": [["Ti", "4a", 0, 0, 0], ["Ti", "4c", 0, 0.141, 0.25], ["Ti", "8f", 0, 0.2737, 0.5773], ["Ti", "8f", 0, 0.4657, 0.1472], ["Ga", "4c", 0, 0.8408, 0.25], ["C", "8f", 0, 0.0917, 0.1216], ["C", "8f", 0, 0.3613, 0.04]]}}, "notes_on_the_results": {"notes": ["Through its 2 to 6 C, each Ti shares edges with 0 to 12 Ti, and corners with 6 to 10 Ti (Ti–C–Ti 87 to 179°). That count leaves out Ga.", "The relaxed crystal is itself among the listed phases, one from Alexandria.", "No lower state came from starting with parallel or opposed spins."]}, "run_times": {"relaxation_and_ground_state": ["The learned potential PET-MAD, first guess at the structure, which DFT may not use (22 atoms): 18 s on 4 vCPUs (Intel Xeon).", "r²SCAN single point, 2 runs (22 atoms): 25 s (40 k-points, spin-polarised) and 25 s (160 k-points, light settings) on 4 vCPUs (AMD EPYC).", "r²SCAN single point, 8 runs: from 14 s (22 atoms, 160 k-points, spin-polarised, light settings) to 54 s (44 atoms, 80 k-points, spin-polarised, light settings) on 16 vCPUs (AMD EPYC), summing to 3.7 min.", "r²SCAN relaxation (22 atoms, 160 k-points, 5 steps): 16 s on 16 vCPUs (AMD EPYC).", "r²SCAN single point with band energies (22 atoms, 216 k-points, bands at 170 k-points): 22 s on 16 vCPUs (AMD EPYC).", "Together these used 73 vCPU-minutes."]}}